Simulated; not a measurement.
{"material": "Pd(001) on Li₃PO₄(010) (lithiophosphate structure)", "family": "metal films on oxides and halides", "design": {"metal": "Pd(001)", "substrate": "Li3PO4(010)"}, "interface": "Pd(001) on Li₃PO₄(010) (lithiophosphate structure)", "metal_structure": "fcc", "model": "A clean film on a clean face, at 0 K. It is strained to a common cell with at least six of its atoms to a layer, and never to a smaller one or a multiple of that, even where the two lattices match, so it usually meets the face at many different sites. The work of adhesion is the work to part them, or twice the metal's surface energy if that is less. The contact angle follows from it by the Young–Dupré equation.", "method": "r²SCAN+rVV10 with PAW at 450 eV, in the DFT code. The learned potential PET-MAD searched for the face's reconstruction and the film's placing, and DFT relaxed the lowest that it found, with the ceramic's lower half held and the film's outer layers rigid. There is no dipole correction. Each material's crystal and surface energy, and an insulator's band edges, were calculated once beforehand, and aren't among this design's timed runs.", "check_against_measurements": {"summary": "The work of adhesion was compared with published wetting, mostly read at second hand (Harding 1970, Ogino 1973, Li 1992, Gladkikh 2015, and others). Nearly all is of liquid drops, whose works were divided by 0.78, the median ratio of the liquids' measured tensions to the calculated surface energies. On 46 pairs, changes were 0.73 J/m² off, against 0.84 for predicting none, but changes of substrate alone were no better than predicting none, and Fe, Co and Ni on silica came out about 1 J/m² too low. So the least change is supported only for a change of metal. A single contact angle, fitted to all pairs, does better, at 0.60. Pairs that reacted in the laboratory were left out, though some are allowed here, such as Ti on MgO. The angle was not scored, and the height and the barrier are unchecked. Three pairs that were found later, on Y₂O₃ and BaTiO₃, were missed by 0.4 to 0.6 J/m², and leave those figures nearly as they are. Only 16 of the listed crystals were compared, so the rest are unchecked, as are films of Sb, Bi and compounds.", "properties": {"work of adhesion": {"bar": "missed, with an error in a change of 0.73 J/m² where at most 0.45 was allowed, and 73% of signs right where 80% were needed", "least_change_taken_as_resolved": "0.8 J/m²"}}, "failed": {"a work of adhesion's change between two substrates": "an error in a change of 0.68 J/m², against a bar of 0.45 and 0.60 for predicting no change"}}, "work_of_adhesion_J_per_m2": 0.77, "work_to_part_J_per_m2": 0.77, "work_to_part_before_sides_relax_J_per_m2": 0.86, "work_to_part_by_PET_MAD_J_per_m2": 0.43, "given_back_as_sides_relax_J_per_m2": {"film": 0.03, "ceramic": 0.06}, "contact_angle_degrees": 129, "metal_surface_energy_J_per_m2": 2.1, "ceramic_surface_energy_mean_of_both_faces_J_per_m2": 0.69, "first_layer_above_highest_ceramic_atom_angstrom": 2.32, "first_layer_to_nearest_ceramic_atom": {"Pd–Li": {"least_angstrom": 2.59, "mean_angstrom": 2.89, "film_atoms": 12, "film_atoms_near_the_least": 7, "near_means_within_angstrom": 0.35}, "Pd–O": {"least_angstrom": 2.31, "mean_angstrom": 2.88, "film_atoms": 12, "film_atoms_near_the_least": 4, "near_means_within_angstrom": 0.35}, "Pd–P": {"least_angstrom": 3.16, "mean_angstrom": 3.83, "film_atoms": 12, "film_atoms_near_the_least": 5, "near_means_within_angstrom": 0.35}}, "in_the_top_angstrom_of_a_cell_of_the_bare_face": "3 O, 3 Li and 1 P", "area_angstrom2": 87.5, "film_principal_strains": [0.0231, -0.0592], "angle_as_laid_between_film_shortest_in_plane_bond_and_face_shortest_repeat_degrees": 22.7, "k_mesh": [4, 2, 1], "electron_barrier_with_HSE06_edges_eV": 4.7, "ceramic_HSE06_gap_on_its_mesh_eV": 8.09, "barrier_range_over_the_middle_atoms_eV": 0.3, "barrier_definition": "The bulk's HSE06 conduction edge, lined up on the electrostatic potential at the slab's middle atoms, less the slab's r²SCAN+rVV10 Fermi level. The range is the span of those atoms' line-ups. That span is between single sites of a thin, relaxed slab, and isn't the mean's error. In 173 test designs the innermost atoms alone moved the mean by at most about 0.25 eV.", "bulk_HSE06_and_r2SCAN_edges_seconds_on_16_CPUs": 37, "crystals": ["Li₃PO₄ is indexed in Pmn21, with a = 6.056 Å, b = 5.193 Å, c = 4.814 Å, as DFT relaxed it. It started from the Crystallography Open Database's entry 9012500, which PET-MAD relaxed first."], "structure_relaxed_by_PET_MAD": {"cell_angstrom": [[0.0, 6.056, 0.0], [-14.442, 0.0, 0.0], [0.0, 0.0, 27.873]], "elements": ["Li", "Li", "Li", "Li", "Li", "Li", "O", "O", "O", "O", "O", "O", "O", "O", "O", "P", "P", "P", "Li", "Li", "Li", "O", "O", "O", "O", "O", "O", "Li", "Li", "Li", "P", "P", "P", "O", "O", "O", "O", "O", "O", "O", "O", "O", "Li", "Li", "Li", "Li", "Li", "Li", "Li", "Li", "Li", "Li", "Li", "Li", "O", "O", "O", "O", "O", "O", "O", "O", "O", "P", "P", "P", "Li", "Li", "Li", "O", "O", "O", "O", "O", "O", "Li", "Li", "Li", "P", "P", "P", "O", "O", "O", "O", "O", "O", "O", "O", "O", "Li", "Li", "Li", "Li", "Li", "Li", "Pd", "Pd", "Pd", "Pd", "Pd", "Pd", "Pd", "Pd", "Pd", "Pd", "Pd", "Pd", "Pd", "Pd", "Pd", "Pd", "Pd", "Pd", "Pd", "Pd", "Pd", "Pd", "Pd", "Pd", "Pd", "Pd", "Pd", "Pd", "Pd", "Pd", "Pd", "Pd", "Pd", "Pd", "Pd", "Pd", "Pd", "Pd", "Pd", "Pd", "Pd", "Pd", "Pd", "Pd", "Pd", "Pd", "Pd", "Pd"], "positions_angstrom": [[-9.55, 1.494, 5.554], [-4.736, 1.494, 5.554], [-14.364, 1.494, 5.554], [-9.55, 4.559, 5.559], [-4.736, 4.559, 5.559], [-14.364, 4.559, 5.559], [-7.692, 1.28, 5.5], [-2.878, 1.28, 5.5], [-12.506, 1.28, 5.5], [-7.691, 4.775, 5.501], [-2.877, 4.775, 5.501], [-12.505, 4.775, 5.501], [-5.634, 0.001, 6.161], [-0.82, 0.001, 6.161], [-10.448, 0.001, 6.161], [-7.188, 6.056, 6.186], [-2.374, 6.056, 6.186], [-12.002, 6.056, 6.186], [-7.221, 3.028, 6.254], [-2.407, 3.028, 6.254], [-12.035, 3.028, 6.254], [-5.253, 3.028, 6.551], [-0.439, 3.028, 6.551], [-10.067, 3.028, 6.551], [-7.653, 6.055, 7.674], [-2.839, 6.055, 7.674], [-12.467, 6.055, 7.674], [-9.625, 6.056, 7.948], [-4.811, 6.056, 7.948], [-14.439, 6.056, 7.948], [-9.577, 3.028, 8.024], [-4.763, 3.028, 8.024], [-14.391, 3.028, 8.024], [-8.04, 3.029, 8.049], [-3.226, 3.029, 8.049], [-12.854, 3.029, 8.049], [-5.282, 1.761, 8.741], [-0.468, 1.761, 8.741], [-10.096, 1.761, 8.741], [-5.282, 4.295, 8.741], [-0.468, 4.295, 8.741], [-10.096, 4.295, 8.741], [-7.213, 1.497, 8.813], [-2.399, 1.497, 8.813], [-12.027, 1.497, 8.813], [-7.213, 4.559, 8.813], [-2.399, 4.559, 8.813], [-12.027, 4.559, 8.813], [-9.645, 1.514, 10.611], [-4.794, 1.528, 10.602], [-14.442, 1.518, 10.628], [-9.624, 4.517, 10.607], [-4.808, 4.53, 10.612], [-14.45, 4.516, 10.631], [-7.71, 1.25, 10.665], [-2.854, 1.276, 10.681], [-12.511, 1.252, 10.708], [-7.682, 4.771, 10.666], [-2.867, 4.796, 10.697], [-12.52, 4.772, 10.692], [-5.642, 0.011, 11.371], [-0.819, -0.006, 11.43], [-10.46, -0.027, 11.396], [-7.182, -0.012, 11.384], [-2.359, 0.01, 11.419], [-11.999, -0.023, 11.421], [-7.215, 3.003, 11.441], [-2.42, 3.035, 11.495], [-12.057, 3.018, 11.507], [-5.26, 3.014, 11.745], [-0.453, 3.008, 11.811], [-10.099, 3.036, 11.749], [-7.683, -0.028, 12.849], [-2.882, 0.034, 12.878], [-12.491, -0.038, 12.894], [-9.621, -0.055, 13.187], [-4.837, 0.059, 13.169], [-14.447, -0.035, 13.241], [-9.583, 2.959, 13.207], [-4.803, 3.068, 13.225], [-14.419, 3.022, 13.282], [-8.041, 2.976, 13.204], [-3.257, 3.037, 13.266], [-12.878, 3.039, 13.321], [-5.36, 1.822, 13.967], [-0.473, 1.732, 13.993], [-10.103, 1.678, 13.873], [-5.298, 4.369, 13.878], [-0.561, 4.273, 13.987], [-10.071, 4.218, 13.983], [-7.226, 1.46, 13.932], [-2.393, 1.538, 13.97], [-12.003, 1.459, 13.984], [-7.191, 4.514, 13.886], [-2.481, 4.599, 13.994], [-11.953, 4.534, 14.022], [-8.414, 7.233, 16.42], [-7.239, 4.731, 16.48], [-5.974, 8.236, 16.317], [-10.842, 6.288, 16.423], [-9.664, 9.824, 16.286], [-14.436, 7.659, 16.271], [-13.201, 5.222, 16.414], [-12.064, 8.775, 16.439], [-16.845, 6.654, 16.452], [-15.579, 4.17, 16.324], [-19.242, 5.647, 16.39], [-17.987, 9.189, 16.421], [-7.818, 8.992, 18.39], [-6.611, 6.493, 18.411], [-5.403, 3.914, 18.41], [-10.229, 8.032, 18.402], [-9.03, 5.46, 18.419], [-13.839, 9.484, 18.405], [-12.648, 6.993, 18.413], [-11.439, 4.478, 18.419], [-16.22, 8.472, 18.398], [-15.031, 5.952, 18.407], [-18.633, 7.441, 18.407], [-17.425, 4.906, 18.416], [-8.419, 7.222, 20.428], [-7.216, 4.698, 20.428], [-6.012, 8.231, 20.428], [-10.826, 6.212, 20.428], [-9.623, 9.745, 20.428], [-14.437, 7.726, 20.428], [-13.233, 5.203, 20.428], [-12.03, 8.736, 20.428], [-16.844, 6.717, 20.428], [-15.64, 4.194, 20.428], [-19.251, 5.708, 20.428], [-18.048, 9.24, 20.428], [-7.818, 8.988, 22.373], [-6.614, 6.465, 22.373], [-5.41, 3.941, 22.373], [-10.225, 7.979, 22.373], [-9.021, 5.455, 22.373], [-13.835, 9.493, 22.373], [-12.632, 6.969, 22.373], [-11.428, 4.446, 22.373], [-16.242, 8.483, 22.373], [-15.039, 5.96, 22.373], [-18.649, 7.474, 22.373], [-17.446, 4.95, 22.373]]}, "structure_relaxed_by_DFT": {"cell_angstrom": [[0.0, 6.056, 0.0], [-14.442, 0.0, 0.0], [0.0, 0.0, 27.873]], "elements": ["Li", "Li", "Li", "Li", "Li", "Li", "O", "O", "O", "O", "O", "O", "O", "O", "O", "P", "P", "P", "Li", "Li", "Li", "O", "O", "O", "O", "O", "O", "Li", "Li", "Li", "P", "P", "P", "O", "O", "O", "O", "O", "O", "O", "O", "O", "Li", "Li", "Li", "Li", "Li", "Li", "Li", "Li", "Li", "Li", "Li", "Li", "O", "O", "O", "O", "O", "O", "O", "O", "O", "P", "P", "P", "Li", "Li", "Li", "O", "O", "O", "O", "O", "O", "Li", "Li", "Li", "P", "P", "P", "O", "O", "O", "O", "O", "O", "O", "O", "O", "Li", "Li", "Li", "Li", "Li", "Li", "Pd", "Pd", "Pd", "Pd", "Pd", "Pd", "Pd", "Pd", "Pd", "Pd", "Pd", "Pd", "Pd", "Pd", "Pd", "Pd", "Pd", "Pd", "Pd", "Pd", "Pd", "Pd", "Pd", "Pd", "Pd", "Pd", "Pd", "Pd", "Pd", "Pd", "Pd", "Pd", "Pd", "Pd", "Pd", "Pd", "Pd", "Pd", "Pd", "Pd", "Pd", "Pd", "Pd", "Pd", "Pd", "Pd", "Pd", "Pd"], "positions_angstrom": [[-9.55, 1.494, 5.554], [-4.736, 1.494, 5.554], [-14.364, 1.494, 5.554], [-9.55, 4.559, 5.559], [-4.736, 4.559, 5.559], [-14.364, 4.559, 5.559], [-7.692, 1.28, 5.5], [-2.878, 1.28, 5.5], [-12.506, 1.28, 5.5], [-7.691, 4.775, 5.501], [-2.877, 4.775, 5.501], [-12.505, 4.775, 5.501], [-5.634, 0.001, 6.161], [-0.82, 0.001, 6.161], [-10.448, 0.001, 6.161], [-7.188, 6.056, 6.186], [-2.374, 6.056, 6.186], [-12.002, 6.056, 6.186], [-7.221, 3.028, 6.254], [-2.407, 3.028, 6.254], [-12.035, 3.028, 6.254], [-5.253, 3.028, 6.551], [-0.439, 3.028, 6.551], [-10.067, 3.028, 6.551], [-7.653, 6.055, 7.674], [-2.839, 6.055, 7.674], [-12.467, 6.055, 7.674], [-9.625, 6.056, 7.948], [-4.811, 6.056, 7.948], [-14.439, 6.056, 7.948], [-9.577, 3.028, 8.024], [-4.763, 3.028, 8.024], [-14.391, 3.028, 8.024], [-8.04, 3.029, 8.049], [-3.226, 3.029, 8.049], [-12.854, 3.029, 8.049], [-5.282, 1.761, 8.741], [-0.468, 1.761, 8.741], [-10.096, 1.761, 8.741], [-5.282, 4.295, 8.741], [-0.468, 4.295, 8.741], [-10.096, 4.295, 8.741], [-7.213, 1.497, 8.813], [-2.399, 1.497, 8.813], [-12.027, 1.497, 8.813], [-7.213, 4.559, 8.813], [-2.399, 4.559, 8.813], [-12.027, 4.559, 8.813], [-9.646, 1.517, 10.612], [-4.795, 1.535, 10.607], [-14.443, 1.524, 10.632], [-9.621, 4.516, 10.603], [-4.807, 4.534, 10.615], [-14.454, 4.518, 10.632], [-7.708, 1.256, 10.666], [-2.858, 1.278, 10.688], [-12.512, 1.256, 10.711], [-7.682, 4.777, 10.664], [-2.871, 4.798, 10.706], [-12.527, 4.777, 10.696], [-5.639, 0.016, 11.371], [-0.82, -0.002, 11.432], [-10.458, -0.028, 11.388], [-7.182, -0.007, 11.384], [-2.362, 0.012, 11.426], [-11.999, -0.02, 11.423], [-7.206, 3.011, 11.435], [-2.423, 3.036, 11.513], [-12.058, 3.024, 11.506], [-5.252, 3.024, 11.752], [-0.455, 3.014, 11.814], [-10.104, 3.036, 11.741], [-7.684, -0.024, 12.848], [-2.884, 0.038, 12.885], [-12.482, -0.03, 12.897], [-9.625, -0.066, 13.177], [-4.847, 0.07, 13.178], [-14.44, -0.025, 13.237], [-9.58, 2.96, 13.195], [-4.809, 3.082, 13.238], [-14.412, 3.028, 13.284], [-8.037, 2.99, 13.175], [-3.262, 3.039, 13.29], [-12.869, 3.043, 13.309], [-5.384, 1.838, 13.972], [-0.47, 1.737, 13.989], [-10.084, 1.67, 13.858], [-5.309, 4.388, 13.877], [-0.549, 4.283, 13.986], [-10.076, 4.213, 13.975], [-7.251, 1.472, 13.932], [-2.394, 1.532, 14.0], [-11.992, 1.467, 13.995], [-7.208, 4.522, 13.898], [-2.475, 4.606, 14.003], [-11.961, 4.54, 14.046], [-8.419, 7.208, 16.405], [-7.213, 4.718, 16.48], [-5.981, 8.206, 16.279], [-10.848, 6.278, 16.406], [-9.644, 9.819, 16.248], [-14.422, 7.67, 16.242], [-13.206, 5.204, 16.418], [-12.042, 8.77, 16.444], [-16.842, 6.69, 16.46], [-15.618, 4.223, 16.312], [-19.214, 5.628, 16.35], [-18.0, 9.183, 16.402], [-7.811, 8.98, 18.344], [-6.603, 6.489, 18.371], [-5.394, 3.907, 18.373], [-10.222, 8.024, 18.367], [-9.022, 5.451, 18.382], [-13.841, 9.483, 18.366], [-12.644, 6.993, 18.376], [-11.424, 4.467, 18.384], [-16.219, 8.48, 18.362], [-15.027, 5.962, 18.374], [-18.641, 7.444, 18.372], [-17.42, 4.908, 18.377], [-8.413, 7.222, 20.366], [-7.21, 4.698, 20.366], [-6.006, 8.231, 20.366], [-10.82, 6.212, 20.366], [-9.617, 9.745, 20.366], [-14.431, 7.726, 20.366], [-13.228, 5.203, 20.366], [-12.024, 8.736, 20.366], [-16.838, 6.717, 20.366], [-15.634, 4.194, 20.366], [-19.245, 5.708, 20.366], [-18.042, 9.24, 20.366], [-7.812, 8.988, 22.312], [-6.608, 6.465, 22.312], [-5.405, 3.941, 22.312], [-10.219, 7.979, 22.312], [-9.015, 5.455, 22.312], [-13.829, 9.493, 22.312], [-12.626, 6.969, 22.312], [-11.422, 4.446, 22.312], [-16.236, 8.483, 22.312], [-15.033, 5.96, 22.312], [-18.643, 7.474, 22.312], [-17.44, 4.951, 22.312]]}, "run_times": ["search of a film's placings with PET-MAD (144 atoms): 100 s on 16 vCPUs (AMD EPYC).", "r²SCAN+rVV10 relaxation of a slab, 5 runs (48 to 144 atoms): 30 to 204 s each on 16 vCPUs (AMD EPYC).", "r²SCAN+rVV10 levels of a slab (144 atoms): 113 s on 16 vCPUs (Intel Xeon)."]}